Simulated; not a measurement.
{"formula": "WB3", "space_group": "P6_3/mmc", "property": "plasma frequency and Fermi velocity", "method": {"name": "r²SCAN", "program": "The DFT code and BoltzTraP2 26.3.1", "known_error": "In our tests on 28 metals, its plasma frequencies missed the measured ones by 13% in the median and were mostly too high, most of all in the magnets Fe and FeSn, at 1.7 and 2.6 times the measured."}, "notes": ["BoltzTraP2 interpolated the bands from 1800 irreducible k-points. The sums over the Fermi surface are at 300 K, without spin–orbit coupling. The plasma frequency is Drude's, unscreened. All electrons are taken to have one mean free path λ, which isn't calculated. Correlations that make electrons heavier are left out."], "structure": {"cell": {"a": 5.182, "c": 6.299}, "sites": [["W", "2b", 0, 0, 0.25], ["W", "2c", "1/3", "2/3", 0.25], ["B", "12i", 0.3347, 0, 0]], "relaxed_in": "r²SCAN", "starting_structure": "a calculated one from the Open Quantum Materials Database"}, "values": {"plasma_frequency_eV": 2.89, "rms_fermi_velocity_1e5_m_per_s": 6.79, "resistivity_times_mean_free_path_1e-16_ohm_m2": 41.1, "lowest_plasma_frequency_eV": 2.53, "highest_plasma_frequency_eV": 3.5, "resistivity_times_mean_free_path_along_best_axis_1e-16_ohm_m2": 28.2, "resistivity_times_mean_free_path_along_worst_axis_1e-16_ohm_m2": 53.3}, "ground_state": {"method": "r²SCAN", "program": "dft", "energy_above_hull_meV_per_atom": 11, "magnetic_order": "none"}, "notes_on_the_results": {"notes": ["The plasma frequency is 2.53 eV in the ab plane and 3.50 along c, with a root mean square of 2.89.", "The resistivity times λ is 53.3 × 10⁻¹⁶ Ω m² in the ab plane and 28.2 along c, with a harmonic mean of 41.1.", "The remaining notes are on the crystal's structure and ground state.", "The crystal lies 11 meV per atom above another structure of this formula, one built by analogy with a form of MoB₃, in space group R-3m."]}, "run_times": {"this_property": ["r²SCAN single point with band energies, 9 runs (16 atoms, 448 k-points): from 5 s (bands at 60 k-points) to 57 s (bands at 1,800 k-points) on 16 vCPUs, summing to 2.5 min.", "BoltzTraP2, band interpolation and Boltzmann transport, 5 runs (16 atoms, 4 bands): from 6 s (60 irreducible k-points) to 30 s (1,800 irreducible k-points) on 4 vCPUs (AMD EPYC), summing to 56 s.", "Together these used 44 vCPU-minutes."]}}